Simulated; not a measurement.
{"formula": "Cs3Tl2I3Br2", "space_group": "I4/mmm", "property": "band gap", "method": {"name": "HSE06, without phonons or spin–orbit coupling, but for the values that name the coupling", "program": "dft", "known_error": "In our tests on ten halides of Tl or Pb, HSE06 without spin–orbit coupling missed the measured gap by 0.3 eV on average, either way."}, "notes": ["HSE06's band edges were sought on its k-mesh, at points where the ground state's bands lie at or near their edges, and where its own levels pointed to a narrower gap. So a place that symmetry doesn't fix is usually taken from those bands, and is only rough.", "The change that spin–orbit coupling makes to the gap is from HSE06 made self-consistent with it.", "In our tests on five halides of Tl or Pb, HSE06's gap with the coupling was 0.4 to 1.0 eV narrower than the measured one.", "Coordinates of k are in the reciprocal axes of the conventional cell."], "values": {"band_gap_eV": 3.68, "gap_type": "indirect", "valence_top_at": "near k = (0.4, 0, 0)", "conduction_bottom_at": "zone-boundary point k = (0, 0, 1)", "least_direct_gap_eV": 4.0, "least_direct_gap_at": "zone-boundary point k = (0, 0, 1)", "band_gap_with_spin_orbit_eV": 3.52, "least_direct_gap_with_spin_orbit_eV": 3.84}, "structure": {"cell": {"a": 5.514, "c": 35.495}, "sites": [["Cs", "2a", 0, 0, 0], ["Cs", "4e", 0, 0, 0.3896], ["Tl", "4e", 0, 0, 0.2087], ["I", "2b", 0, 0, 0.5], ["I", "4e", 0, 0, 0.1053], ["Br", "4d", 0, 0.5, 0.25]], "relaxed_in": "r²SCAN+rVV10", "starting_structure": "a calculated one from the Alexandria database"}, "ground_state": {"method": "r²SCAN+rVV10", "program": "dft", "energy_above_hull_meV_per_atom": 140, "band_gap_eV": 3.22, "band_gap_with_spin_orbit_eV": 3.06, "magnetic_order": "none"}, "run_times": {"this_property": ["HSE06 single point with band energies, 2 runs (10 atoms): 7 s (9 k-points, bands at 2 k-points) and 11 s (25 k-points, bands at 4 k-points) on 16 vCPUs (AMD EPYC).", "HSE06+SOC single point with band energies (10 atoms, 9 k-points, bands at 2 k-points): 31 s on 32 vCPUs (AMD EPYC).", "Together these used 21 vCPU-minutes."]}}